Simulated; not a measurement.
{"formula": "VCr4Al", "space_group": "F-43m", "property": "orbital make-up of the electronic states", "method": {"name": "r²SCAN, with Löwdin's projections of the states", "program": "our DFT code", "known_error": "In our tests on 61 crystals, our DFT code and VASP agreed within 0.05 eV on a centre and 1 point on a share nine times in ten, but another choice of orbitals often changes a share by 10 to 60% of itself, and typically moves a centre by 0.1 eV, or by 0.3 for an early metal's d and 0.7 for a metal's p."}, "notes": ["Our DFT code projects the states on free atoms' orbitals, made orthogonal by Löwdin's method, and our own script averages over energy, so counts and shares are approximate.", "A shell's centre is the mean energy of the middle 80% of its filled states, over all its element's atoms, and its marks are the means around their 10% and 90% points. Its count includes its share of the bonds, so a formally empty shell has one too.", "Energies are from the Fermi level, and states are counted down to −17 eV. A shell may have gaps between its marks, so its centre is a mean and needn't be a level. Weight in a distant band can pull a mark far out, and the centre too.", "Densities of states are of both spins, and are converged to about 5%, except beside narrow peaks and in dips. Those at the Fermi level are averaged over about 0.1 eV, so beside a steep edge they take in its tail.", "The rest of the states lies in shells that aren't named, such as most elements' outer s, or in no orbital, as between the atoms. Most metals' empty p shells aren't projected on, so their neighbours' counts and shares take in part of that weight.", "The remaining notes are on the crystal's structure and ground state.", "r²SCAN puts the magnetic metals Cr, Fe and Co too low in energy beside many of their compounds, so one that has been made can seem unstable, most of all where that element is among its competing phases."], "structure": {"cell": {"a": 6.675}, "sites": [["V", "4a", 0, 0, 0], ["Cr", "16e", 0.6243, 0.6243, 0.6243], ["Al", "4c", 0.25, 0.25, 0.25]], "relaxed_in": "r²SCAN", "starting_structure": "a calculated one from the Alexandria database"}, "values": {"filled_shells": {"V 3d": {"electrons_per_atom": 3.9, "centre_eV": -1.5, "lower_mark_eV": -3.6, "upper_mark_eV": -0.5}, "Cr 3d": {"electrons_per_atom": 5.2, "centre_eV": -2.11, "lower_mark_eV": -4.0, "upper_mark_eV": -0.7}, "Al 3p": {"electrons_per_atom": 2.4, "centre_eV": -3.36, "lower_mark_eV": -5.2, "upper_mark_eV": -1.2}}, "states_at_the_fermi_level_per_eV_per_atom": 0.42, "mean_states_per_eV_per_atom_in_ranges_from_the_fermi_level": {"−1.5 to 0 eV": 1.12, "−0.3 to 0 eV": 0.34, "0 to 0.3 eV": 0.5, "0 to 1.5 eV": 0.94}, "shares_at_the_fermi_level_percent": {"Cr 3d": 82, "V 3d": 8, "Al 3p": 2, "the rest": 8}, "states_at_the_fermi_level_per_eV_per_atom_of_its_element": {"V 3d": 0.21, "Cr 3d": 0.51, "Al 3p": 0.046}}, "ground_state": {"method": "r²SCAN", "program": "our DFT code", "energy_above_hull_meV_per_atom": 262, "magnetic_order": "none"}, "notes_on_the_results": {"notes": ["Within 1.5 eV of the Fermi level the density of states, per eV and atom and averaged over about 0.1 eV, is highest (2.02) at the upper end of that range. Within 1.5 eV of the Fermi level it is lowest (0.30) at −0.15 eV."]}, "run_times": {"this_property": ["Our DFT code, r²SCAN single point with density of states (6 atoms, 9×9×9 k-mesh, 17×17×17 k-mesh for the density of states): 30 s on 4 vCPUs (Intel Xeon)."]}}